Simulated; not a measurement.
{"formula": "IrSbSe", "space_group": "P2_13", "property": "Bader charges", "method": {"name": "r²SCAN, with Bader's analysis of the density", "program": "our DFT code", "known_error": "In our tests on over 100 crystals, our DFT code's and VASP's mean charges of an element differed by 0.01 e in the median, and by about 0.3 e at most, in perchlorates, where our DFT code's match a calculation with all the electrons."}, "notes": ["A Bader charge is not an oxidation state: in a salt it's usually smaller, and in an alloy it also counts how the atoms share the space.", "Our own script averages the atoms' charges, and gives any maximum of the density on a bond between two like atoms of a non-metal or metalloid to those atoms.", "The values leave out spin–orbit coupling.", "The remaining notes are on the crystal's structure and ground state.", "The gap in r²SCAN is typically 20 to 30% too narrow, by our tests."], "values": {"mean_charges_e": {"Ir": -0.38, "Sb": 0.78, "Se": -0.4}, "mean_basin_volumes_Å3": {"Ir": 20.0, "Sb": 19.9, "Se": 20.5}}, "structure": {"cell": {"a": 6.229}, "sites": [["Ir", "4a", 0.254, 0.254, 0.254], ["Sb", "4a", 0.626, 0.626, 0.626], ["Se", "4a", 0.8703, 0.8703, 0.8703]], "relaxed_in": "r²SCAN", "starting_structure": "a calculated one from the Materials Project"}, "ground_state": {"method": "r²SCAN", "program": "our DFT code", "energy_above_hull_meV_per_atom": 0, "magnetic_order": "none"}, "run_times": {"this_property": ["Our DFT code, r²SCAN single point with Bader charges (12 atoms, 250 k-points): 23 s on 4 vCPUs (AMD EPYC)."]}}